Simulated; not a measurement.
{"material": "amorphous Si₇₄Al₂₆ oxynitride with 37% N", "nominal_atomic_percent": {"Al": 10.09, "N": 22.65, "O": 38.56, "Si": 28.7}, "how_its_cells_were_made": "The learned potential PET-MAD-S 1.6 cooled 6 melts of about 99 atoms (starting temperature 3900 to 4100 K) at 85 to 91 K/ps, with its pressure corrected to DFT's, to 45% of their starting temperature, and then to 300 K in a few ps. VASP, in r²SCAN+rVV10 without spin, then relaxed each glass's atoms and volume at 0 K. Springs kept the hot anions from pairing. So fast a quench leaves more disorder than a real glass has, and the composition may really crystallise or unmix.", "cell": "Number 4 of 6. One cell's values scatter about the glass's.", "atoms_in_the_cell": {"Al": 10, "N": 22, "O": 38, "Si": 28}, "structure": {"method": "A learned potential's quench, last relaxed in r²SCAN+rVV10 by our DFT code.", "cubic_cell_side_angstrom": 10.506, "positions_angstrom": {"Al": [[0.71, 8.41, 1.76], [7.62, 0.06, 6.03], [9.96, 4.53, 5.5], [4.71, 7.27, 2.1], [5.79, 4.48, 2.85], [6.21, 3.41, 9.43], [2.21, 1.19, 2.86], [10.27, 3.11, 3.2], [8.06, 9.15, 1.15], [8.96, 9.09, 8.55]], "N": [[8.31, 6.89, 5.1], [9.76, 7.69, 7.6], [9.53, 0.23, 5.93], [1.85, 5.48, 2.51], [9.05, 2.4, 7.53], [4.28, 5.79, 6.59], [4.92, 2.51, 10.4], [9.08, 1.79, 2.48], [2.34, 1.17, 9.82], [0.79, 0.32, 3.67], [7.01, 6.15, 7.07], [10.21, 6.87, 1.54], [5.36, 8.09, 5.51], [5.11, 7.79, 8.3], [3.98, 6.58, 3.63], [6.03, 5.28, 4.47], [7.59, 8.86, 7.23], [5.89, 0.03, 6.89], [5.74, 5.29, 9.41], [1.35, 1.46, 6.9], [2.28, 3.4, 0.44], [6.41, 2.78, 2.16]], "O": [[1.68, 9.23, 0.57], [10.2, 5.18, 7.02], [5.89, 5.85, 1.68], [7.28, 1.76, 5.55], [1.74, 2.91, 3.12], [10.28, 2.81, 5.12], [8.85, 8.27, 10.2], [7.76, 2.44, 10.2], [9.78, 8.74, 4.17], [4.7, 0.09, 4.52], [7.84, 7.99, 2.47], [0.94, 1.2, 1.44], [1.85, 6.32, 7.82], [4.13, 3.82, 2.31], [6.29, 7.88, 0.12], [10.31, 4.01, 1.61], [1.89, 6.33, 5.21], [9.78, 9.66, 1.68], [1.56, 9.55, 8.52], [8.04, 5.82, 0.19], [10.32, 2.38, 9.85], [1.7, 8.05, 3.14], [3.8, 1.27, 2.15], [3.42, 10.26, 6.9], [10.06, 4.93, 3.79], [3.93, 7.31, 0.51], [3.3, 3.12, 8.29], [3.89, 2.1, 5.97], [2.11, 4.06, 6.27], [6.5, 3.21, 7.73], [7.32, 0.24, 1.17], [8.16, 4.16, 5.69], [5.29, 8.78, 2.73], [8.99, 0.21, 9.15], [1.28, 9.32, 5.9], [10.4, 6.04, 9.54], [7.26, 9.52, 4.44], [4.02, 9.64, 9.85]], "Si": [[9.39, 6.71, 0.09], [5.83, 8.83, 7.09], [4.85, 2.37, 1.59], [7.66, 1.79, 1.5], [0.15, 5.44, 2.27], [4.73, 8.19, 9.92], [1.84, 10.27, 7.09], [2.41, 9.98, 9.88], [8.29, 7.37, 6.8], [1.17, 2.13, 0.12], [6.47, 6.19, 0.16], [2.47, 3.99, 2.04], [2.64, 2.66, 6.87], [8.99, 1.82, 9.15], [10.2, 1.7, 6.39], [4.54, 0.6, 6.08], [5.49, 6.12, 7.9], [0.11, 9.88, 4.93], [2.32, 6.67, 3.66], [7.62, 2.84, 6.65], [4.87, 6.47, 5.07], [5.55, 9.24, 4.22], [10.21, 0.55, 2.36], [7.29, 5.56, 5.48], [0.22, 6.35, 7.98], [3.36, 2.55, 9.81], [8.29, 8.19, 3.98], [2.57, 5.63, 6.53]]}}, "density": {"method": "The volume that VASP's r²SCAN+rVV10 gave after the learned potential's quench.", "known_error": "It was 4% from the measured density (root mean square) in 45 oxide glasses and dense films.", "g_per_cm3": 2.82}, "thermal_conductivity": {"method": "Calculated by the harmonic theory of Allen and Feldman, in r²SCAN+rVV10 without spin, by our plane-wave PAW DFT code. That relaxed the cell's atoms again at its volume, to 0.003 eV/Å, and found its force constants by perturbation theory, at 500 eV and Γ. They were interpolated to 4×4×4 wavevectors, with the long-ranged forces of the Born charges. A mode's diffusivity sums its couplings to the others by the heat flux, and we gave that sum's delta function a Gaussian's standard deviation of 1.7 meV, which is four spacings of the lower half of the modes. The modes have Bose–Einstein statistics, and the structure is frozen at every temperature. Anharmonicity, the long free paths of sound waves, any electrons' heat and a film's interfaces are left out.", "known_error": "It usually reads low, and it failed its check on films. For about 55 bulk oxide glasses at room temperature, it gave a median 0.8 of the measured value, and 0.65 to 1.1 for eight in ten. About a quarter of those were measured as diffusivities, which we multiplied by our own heat capacities. For 19 oxide and nitride films the median was 0.8 too, but that range was 0.5 to 1.6, and it predicted the changes between one laboratory's films no better than assuming none. In–Zn and In–Ga–Zn oxides read 0.45 to 0.75, and no oxide of Hf or Zr could be checked. Other temperatures are nearly unchecked, and the cold values can be much lower still, as Si₃N₄'s was at 100 K.", "cautions": ["Some of these results are doubtful; see the notes after them."], "at_300_k_w_per_m_k": 1.11, "along_x_y_and_z_at_300_k_w_per_m_k": [1.13, 1.04, 1.16], "by_temperature_w_per_m_k": {"100 K": 0.451, "150 K": 0.694, "200 K": 0.875, "250 K": 1.01, "300 K": 1.11, "400 K": 1.25, "500 K": 1.33, "600 K": 1.39}, "notes_on_the_results": {"cautions": ["In this cell, halving or doubling the Gaussian changes the value at 100 K by 10%."]}}, "dielectric_response": {"method": "Perturbation theory in r²SCAN+rVV10 by our DFT code, on a shifted 2×2×2 mesh, with the ions' part from the harmonic modes at Γ. One soft mode can dominate that part in a cell.", "known_error": "These weren't themselves checked against measurements. In 356 oxide cells both constants were a median 2% above those of a method in VASP, whose static constant erred by about 25% against measured oxides. That one was 1.6 to 1.8 times too high for five of nine films with much La or Zr, and only 0.4 to 0.6 of the four highest measured constants, those of Nb₂O₅, SrTa₂O₆, LaLuO₃ and a bismuth borate.", "electronic_dielectric_constant": 2.99, "static_dielectric_constant": 6.49, "mean_born_charges_e": {"Al": 2.87, "N": -2.14, "O": -1.83, "Si": 3.14}}, "run_times": ["r²SCAN+rVV10 relaxation, perturbation theory with a field and Allen–Feldman sums in our DFT code (98 atoms): 333 s on 16 vCPUs (AMD EPYC)."]}